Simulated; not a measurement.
{"what": "Modifying a surface, as before an etch: O replaced by 2 F, on bare α-MoO₃(010)", "coverage": "2 exchanges in the cell, which is 1.5 per nm², or 2/9 for each (1×1) cell of the unreconstructed face", "series": "The coverage changes, through 1, 2, 4, 7, 9 and 14 in the cell.", "method": "Plane-wave PAW DFT in our DFT code, with a smooth cutoff centred on 570 eV, a Γ-centred 2×2 mesh, a dipole correction, and Gaussian smearing of 0.02 eV, extrapolated to zero. Slabs and gases were relaxed in r²SCAN+rVV10. RPBE, rev-vdW-DF2 and HSE06 are single points on the r²SCAN+rVV10 structures and lattice, and of those only rev-vdW-DF2 has dispersion. The cell keeps the untreated lattice, so a modified layer can be strained. Energies have no zero-point, thermal or spin–orbit terms, and none is a barrier. Each slab's energy had a search for lower electronic states, spin-polarised ones included (a lighter one in HSE06). Each gas is the lowest of a few shapes, in each functional's own lowest spin, which needn't be the measured ground state.", "starting_surface": "Mo₁₈O₅₄, over 129.2 Å². The slab was cut from the bulk crystal, with one double layer of octahedra, of which the lower Mo and two in three of their O are held. The face's indices are those of the setting Pbnm. The slab is one sheet, which is too thin for a step that removes Mo.", "search": "Basin hopping with short anneals, on the learned potentials PET-MAD-XS and PET-MAD-S (1.6), which have no spin, tried 4,332 structures, with the added atoms on the surface, in its bonds and beneath it. From the lowest, 400 more were tried on another learned potential. The lowest structures at a neighbouring coverage (after a further search) and with other added elements were also tried here, first on a learned potential. The surface's own atoms could move, but none was added or lost beyond the exchange, which fixes only the net composition. A structure didn't count if a molecule had come off, if two like added atoms had bonded, if one lay among the held atoms, or if it stood over 6 Å above the starting top. DFT calculated 23 of them and relaxed 18, with PET-MAD-S choosing the optimiser's steps. The lowest in this cell needn't be the real surface's form, nor one that it can reach.", "known_errors": "This surface's values haven't been checked against measurements. On elemental metals, r²SCAN+rVV10 overbound 14 measured adatoms by a mean 12% of their bonds (0.41 eV), and RPBE erred by 5%. Against nine measured enthalpies of reactions among main-group gases, the bare electronic energies were off by a mean 2% (0.16 eV) in r²SCAN+rVV10, 8% in RPBE, 5% in rev-vdW-DF2 and 2% in HSE06. Against four of tungsten's fluorides, which also lack spin–orbit coupling, r²SCAN+rVV10 overbound by a mean 7% (0.9 eV). Removal energies haven't been checked against measurements, and aren't etch rates. They can jump by several eV between coverages, with how well the hole heals. Of about 1,600 whose remaining atoms another calculation also reached, a fifth were over 10% lower with the rest in its lowest known form. RPBE's removal energies can be far below the others'. In one test each on Si, TiN and HfO₂, relaxing the slabs in RPBE at its own volume raised them by 1, 5 and 19% (up to 0.65 eV), which closed under a fifth of that difference. A second search, twice as hard and from another seed, ended over 0.05 eV a cell above or below the first in 3 of 78 plain overlayers, and in 33 of 76 rebuilt layers. Those 33 differed by a median 3% of the mean reaction energy (0.04 eV), and four by over 10%. On the same structures and one k-point, VASP differed from our DFT code by a mean 0.7% in both 173 reaction energies (0.01 eV) and 100 removal energies (0.03 eV). Lower structures can still have been missed. A rebuilt layer's shift of levels depends on the structure that its search ended in, which all the methods share. In 76 such layers a second search moved it by a mean 22% (0.24 eV) in r²SCAN+rVV10, and by up to 2 eV, with a change of sign. It moved 78 plain overlayers' shifts by a mean 4%, and seven of those by 0.05 to 0.5 eV.", "doubts": ["Some of these results are doubtful; see the notes after them."], "lowest_structure_in_r²SCAN+rVV10": "Back bonds broken in the cell, besides those of the atoms that were exchanged: 0. Added atoms that lie beneath a neighbour: 0. Added atoms that lie within the surface, under atoms that they aren't bonded to: 2. Atoms other than H, N, O, S and halogens that lie over 1.2 Å from the starting places that they best match: 1 Mo (up to 1.6 Å).", "reaction_energies_eV (negative is downhill)": [{"reaction": "O(surface) + 2 HF(g) → 2 F(surface) + H₂O(g)", "mean_from_the_starting_surface": {"r²SCAN+rVV10": -0.32, "RPBE": -0.1, "rev-vdW-DF2": -0.19, "HSE06": -0.05}, "methods_on_its_sign": "they agree", "mean_from_1_to_2_in_the_cell": {"r²SCAN+rVV10": -0.64, "RPBE": -0.34, "rev-vdW-DF2": -0.53, "HSE06": -0.37}}, {"reaction": "O(surface) + F₂(g) → 2 F(surface) + 1/2 O₂(g)", "mean_from_the_starting_surface": {"r²SCAN+rVV10": -3.46, "RPBE": -3.13, "rev-vdW-DF2": -3.19, "HSE06": -3.25}, "methods_on_its_sign": "they agree"}], "the_modified_layer": {"about": "All in r²SCAN+rVV10, as means over each group. For the surface's own atoms, two numbers are the values before and after the modification. Bonds are judged by distance. A back bond joins two of the starting surface's atoms, other than H and terminal groups, and counts as broken once it's 25% longer or another atom has gone into it. ICOHP (more negative for a stronger covalent bond, and not a bond energy) and the bond order ICOBI come from our DFT code's own, still provisional projection, and compare only between bonds of the same elements. Bader's charges are left out where their basins are in doubt. Löwdin's depend on the projection, and show only trends.", "added_atoms": [{"atoms": "3 F, bonded to 1 Mo", "height_over_those_Å": 0.39, "Bader_charge_e": -0.6, "Löwdin_charge_e": -0.42, "F–Mo": {"length_Å": 1.865, "ICOHP_eV": -5.64, "ICOBI": 0.71}}, {"atoms": "1 F, bonded to 2 Mo", "height_over_those_Å": 0.92, "Bader_charge_e": -0.69, "Löwdin_charge_e": -0.48, "F–Mo": {"length_Å": 2.167, "range_Å": [1.94, 2.39], "ICOHP_eV": -2.79, "ICOBI": 0.31}}], "lowest_and_highest_added_atom_over_the_starting_top_Å": [-2.2, 0.25], "mean_distance_to_the_nearest_like_added_atom_Å": {"F": 2.58}, "the_surface's_atoms": [{"atoms": "3 Mo, bonded to 1 F of the added atoms", "rise_Å": 0.0, "Bader_charge_e": [2.8, 2.84], "change_of_Löwdin_charge_e": 0.05, "back_bonds_an_atom": {"before": 4.0, "kept": 3.3, "lost_in_the_exchange": 0.7, "new": {"O": 0.3}}, "kept_back_bonds": {"to": "O", "length_Å": [1.93, 1.934], "ICOHP_eV": [-5.91, -5.74], "ICOBI": [0.83, 0.796]}}, {"atoms": "1 Mo, bonded to 2 F of the added atoms", "rise_Å": 1.05, "Bader_charge_e": [2.8, 2.9], "change_of_Löwdin_charge_e": 0.16, "back_bonds_an_atom": {"before": 4.0, "kept": 2.0, "lost_in_the_exchange": 2.0}, "kept_back_bonds": {"to": "O", "length_Å": [2.059, 1.908], "ICOHP_eV": [-3.98, -5.88], "ICOBI": [0.49, 0.837]}}], "broken_back_bonds_in_the_cell": 0}, "levels_eV": {"about": "The edges are the highest filled and lowest empty levels on the mesh, from the vacuum over the top face. The whole slab's are often states of its untreated back, so the upper half's take only levels with a third or more of their weight above about the starting slab's middle, and can jump by 1 eV or more as a level crosses that share. They are a thin slab's, which may be surface states, and aren't the bulk's ionisation energy or electron affinity.", "edges": {"r²SCAN+rVV10": {"before": {"whole_slab": [-8.9, -6.58], "upper_half": [-8.9, -6.58]}, "after": {"whole_slab": [-8.78, -7.0], "upper_half": [-9.03, -7.0]}}, "HSE06": {"before": {"whole_slab": [-9.62, -6.35], "upper_half": [-9.62, -6.35]}, "after": {"whole_slab": [-9.48, -6.8], "upper_half": [-9.75, -6.8]}}}, "rise_of_the_vacuum_level_over_the_held_atoms'_potential": {"r²SCAN+rVV10": -0.08, "RPBE": -0.08, "rev-vdW-DF2": -0.08, "HSE06": -0.08}}, "other_structures": {"others_that_r²SCAN+rVV10_relaxed_to_within_0.01_to_0.2_eV_a_cell": 5, "some_with_other_sites_or_bonds (which needn't be the next lowest)": [{"r²SCAN+rVV10_energy_above_this_one_eV_a_cell": 0.08, "added_atoms": "2 F bonded to 1 Mo; 2 F bonded to 2 Mo, with at least one of those over 0.6 Å above it. Broken bonds of the surface's own: 0."}, {"r²SCAN+rVV10_energy_above_this_one_eV_a_cell": 0.1, "added_atoms": "2 F bonded to 1 Mo; 2 F bonded to 2 Mo. Broken bonds of the surface's own: 1."}, {"r²SCAN+rVV10_energy_above_this_one_eV_a_cell": 0.33, "added_atoms": "3 F bonded to 2 Mo; 1 F bonded to 1 Mo. Broken bonds of the surface's own: 2."}]}, "structure": {"about": "Relaxed in r²SCAN+rVV10, in Cartesian Å, and without its 9 deepest atoms.", "cell": [[11.036, 0.0, 0.0], [0.0, 11.71, 0.0], [0.0, 0.0, 26.0]], "added": ["F 10.91 6.96 8.48", "F 1.65 8.74 8.31", "F 0.86 9.90 6.18", "F 10.07 7.79 6.03"], "others": ["O 2.52 6.14 8.61", "O 0.85 3.73 8.26", "O 4.65 3.96 8.25", "O 4.75 7.99 8.25", "O 4.62 0.11 8.24", "O 8.26 0.11 8.24", "O 8.25 4.04 8.23", "O 0.91 11.70 8.23", "O 8.17 7.93 8.22", "Mo 1.52 7.01 7.62", "Mo 0.90 3.75 6.60", "Mo 4.61 4.17 6.59", "Mo 4.59 8.11 6.59", "Mo 4.61 0.26 6.58", "Mo 8.26 0.29 6.58", "Mo 8.26 4.20 6.57", "Mo 0.92 0.01 6.57", "Mo 8.22 8.10 6.56", "O 0.95 5.73 6.43", "O 4.64 5.90 6.41", "O 8.27 2.02 6.36", "O 8.30 9.83 6.34", "O 8.30 5.93 6.34", "O 4.61 1.99 6.34", "O 4.57 9.84 6.32", "O 0.92 1.91 6.30", "O 2.78 7.68 6.24", "O 2.76 3.85 6.09", "O 2.75 11.70 6.06", "O 10.11 3.86 6.06", "O 10.11 0.02 6.05", "O 6.44 11.68 6.04", "O 6.45 3.88 6.03", "O 6.44 7.80 6.02", "O 4.60 7.80 4.24", "O 4.59 3.89 4.21", "O 8.26 7.81 4.21", "O 0.92 3.87 4.21", "O 8.27 11.71 4.20", "O 8.27 3.89 4.20", "O 4.60 11.71 4.20", "O 0.92 11.70 4.18", "O 0.92 7.77 4.07", "O 2.75 1.87 3.88", "O 2.75 5.77 3.88", "O 2.75 9.67 3.88", "O 6.43 1.87 3.88", "O 6.43 5.77 3.88", "O 6.43 9.67 3.88", "O 10.11 1.87 3.88", "O 10.11 5.77 3.88", "O 10.11 9.67 3.88", "Mo 2.75 3.60 3.66", "Mo 2.75 7.51 3.66", "Mo 2.75 11.41 3.66", "Mo 6.43 3.60 3.66", "Mo 6.43 7.51 3.66", "Mo 6.43 11.41 3.66", "Mo 10.11 3.60 3.66", "Mo 10.11 7.51 3.66", "Mo 10.11 11.41 3.66"]}, "beyond_DFT": {"method": "The RPA is exact exchange and the random-phase approximation's correlation on PBEsol's orbitals, in our DFT code, as single points without spin on the r²SCAN+rVV10 structures, and rSE adds renormalised single excitations. The slabs have one shifted k-point, or 2×2 where that needed a large correction, and 10 Å or more of vacuum, and the response a cutoff of 200 eV, with our DFT code's own corrections for the mesh and that cutoff. A 2×2 mesh moved three such energies by at most 2%, and six with large corrections by 1 to 22% (about 0.02 eV at most). 400 eV moved three on Si(100) by about 1%. These values haven't been checked against measurements.", "k_mesh": "2×2", "reaction": "O(surface) + 2 HF(g) → 2 F(surface) + H₂O(g)", "mean_from_the_starting_surface_eV": {"RPA": 0.17, "RPA+rSE": -0.41}, "doubts": ["rSE may overbind on a metal with an empty d shell: against 13 measured adsorptions on TiO₂ it did so by a mean 29% (0.23 eV), where the plain RPA erred by 8%."]}, "notes_on_the_results": {"doubts": ["An added atom is bonded to a held one, so the slab is thin for this layer."]}, "run_times": ["r²SCAN+rVV10 relaxation of the starting surface in our DFT code, with other functionals' single points (72 atoms): 564 s on 16 vCPUs (AMD EPYC).", "r²SCAN+rVV10 relaxations of a gas in our DFT code, with other functionals' single points, 4 runs (2 to 3 atoms): 143 to 1,851 s each on 8 vCPUs (AMD EPYC).", "relaxations with the treatment undone, on the learned potential PET-MAD-S (1.6): 83 s on 16 vCPUs (Intel Xeon 6975P-C).", "HSE06 single points in our DFT code, from r²SCAN+rVV10's states (72 atoms): 723 s on 32 vCPUs (AMD EPYC 9755).", "basin hopping on the learned potentials PET-MAD-XS and PET-MAD-S (1.6), 3 runs (74 atoms): 725 to 969 s each on 16 vCPUs (AMD EPYC, Intel Xeon).", "random changes to structures, with no calculation, 2 runs: 7 s each on 4 vCPUs (AMD EPYC, Intel Xeon).", "relaxations with a learned potential, and not DFT, 4 runs (74 atoms): 2 to 37 s each on one shared H100.", "r²SCAN+rVV10 relaxations of a coverage's candidates in our DFT code, with other functionals' single points, 2 runs (74 atoms): 1,554 to 1,920 s each on 16 vCPUs (AMD EPYC, Intel Xeon 6975P-C).", "HSE06 single points in our DFT code, from r²SCAN+rVV10's states (74 atoms): 33 s on one H100.", "the RPA on PBEsol's orbitals, in our DFT code, 5 runs (3 to 74 atoms): 14 to 170 s each on one H100.", "the RPA on PBEsol's orbitals, in our DFT code (2 atoms): 10 s on one H200."]}